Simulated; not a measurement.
{"formula": "SrMgGe3", "space_group": "Cmcm", "property": "plasma frequency and Fermi velocity", "method": {"name": "r²SCAN", "program": "The DFT code and BoltzTraP2 26.3.1", "known_error": "In our tests on 28 metals, its plasma frequencies missed the measured ones by 13% in the median and were mostly too high, most of all in the magnets Fe and FeSn, at 1.7 and 2.6 times the measured."}, "notes": ["BoltzTraP2 interpolated the bands from 428 irreducible k-points. The sums over the Fermi surface are at 300 K, without spin–orbit coupling. The plasma frequency is Drude's, unscreened. All electrons are taken to have one mean free path λ, which isn't calculated. Correlations that make electrons heavier are left out."], "structure": {"cell": {"a": 4.333, "b": 27.116, "c": 3.993}, "sites": [["Sr", "4c", 0, 0.0809, 0.25], ["Mg", "4c", 0, 0.7948, 0.25], ["Ge", "4c", 0, 0.3633, 0.25], ["Ge", "4c", 0, 0.4736, 0.25], ["Ge", "4c", 0, 0.6947, 0.25]], "relaxed_in": "r²SCAN", "starting_structure": "a calculated one from the Alexandria database"}, "values": {"plasma_frequency_eV": 4.13, "rms_fermi_velocity_1e5_m_per_s": 7.35, "resistivity_times_mean_free_path_1e-16_ohm_m2": 21.9, "lowest_plasma_frequency_eV": 3.3, "highest_plasma_frequency_eV": 4.68, "resistivity_times_mean_free_path_along_best_axis_1e-16_ohm_m2": 16.6, "resistivity_times_mean_free_path_along_worst_axis_1e-16_ohm_m2": 36.0}, "ground_state": {"method": "r²SCAN", "program": "dft", "energy_above_hull_meV_per_atom": 95, "magnetic_order": "none"}, "notes_on_the_results": {"notes": ["The plasma frequency is 4.68 eV along c, 4.29 along a and 3.30 along b, with a root mean square of 4.13. On their own k-mesh, these sums have 0.28 states per eV and atom at the Fermi level.", "The resistivity times λ is 16.6 × 10⁻¹⁶ Ω m² along c, 20.3 along a and 36.0 along b, with a harmonic mean of 21.9."]}, "run_times": {"this_property": ["r²SCAN single point with band energies, 5 runs (10 atoms, 196 k-points): from 9 s (bands at 75 k-points) to 28 s (bands at 428 k-points) on 16 vCPUs (AMD EPYC), summing to 89 s.", "BoltzTraP2, band interpolation and Boltzmann transport, 3 runs (10 atoms): from 5 s (6 bands, 75 irreducible k-points) to 6 s (6 bands, 168 irreducible k-points) on 4 vCPUs (AMD EPYC), summing to 16 s.", "Together these used 25 vCPU-minutes."]}}